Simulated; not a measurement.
{"formula": "YTh2P3", "space_group": "Immm", "property": "plasma frequency and Fermi velocity", "method": {"name": "r²SCAN", "program": "The DFT code and BoltzTraP2 26.3.1", "known_error": "In our tests on 28 metals, its plasma frequencies missed the measured ones by 13% in the median and were mostly too high, most of all in the magnets Fe and FeSn, at 1.7 and 2.6 times the measured."}, "notes": ["BoltzTraP2 interpolated the bands from 578 irreducible k-points. The sums over the Fermi surface are at 300 K, without spin–orbit coupling. The plasma frequency is Drude's, unscreened. All electrons are taken to have one mean free path λ, which isn't calculated. Correlations that make electrons heavier are left out."], "values": {"plasma_frequency_eV": 4.95, "rms_fermi_velocity_1e5_m_per_s": 7.31, "resistivity_times_mean_free_path_1e-16_ohm_m2": 15.0, "lowest_plasma_frequency_eV": 4.8, "highest_plasma_frequency_eV": 5.08, "resistivity_times_mean_free_path_along_best_axis_1e-16_ohm_m2": 14.6, "resistivity_times_mean_free_path_along_worst_axis_1e-16_ohm_m2": 15.5}, "structure": {"cell": {"a": 4.107, "b": 5.82, "c": 12.326}, "sites": [["Y", "2a", 0, 0, 0], ["Th", "4i", 0, 0, 0.3336], ["P", "2d", 0.5, 0, 0.5], ["P", "4j", 0.5, 0, 0.1631]], "relaxed_in": "r²SCAN", "starting_structure": "a calculated one from the Alexandria database"}, "ground_state": {"method": "r²SCAN", "program": "dft", "energy_above_hull_meV_per_atom": 11, "magnetic_order": "none"}, "notes_on_the_results": {"notes": ["The plasma frequency is 5.08 eV along b, 4.96 along a and 4.80 along c, with a root mean square of 4.95. On their own k-mesh, these sums have 0.43 states per eV and atom at the Fermi level.", "The resistivity times λ is 14.6 × 10⁻¹⁶ Ω m² along b, 14.9 along a and 15.5 along c, with a harmonic mean of 15.0."]}, "run_times": {"this_property": ["r²SCAN single point with band energies (6 atoms, 320 k-points, bands at 93 k-points): 22 s on 4 vCPUs (Intel Xeon).", "r²SCAN single point with band energies, 4 runs (6 atoms, 320 k-points): from 5 s (bands at 578 k-points) to 17 s (bands at 320 k-points) on 16 vCPUs, summing to 44 s.", "BoltzTraP2, band interpolation and Boltzmann transport, 3 runs (6 atoms, 3 bands): from 6 s (93 irreducible k-points) to 8 s (249 irreducible k-points) on 4 vCPUs (AMD EPYC), summing to 20 s.", "Together these used 15 vCPU-minutes."]}}